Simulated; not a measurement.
{"formula": "La3SiSb", "space_group": "Cmmm", "property": "Bader charges", "method": {"name": "r²SCAN+rVV10, with Bader's analysis of the density", "program": "our DFT code", "known_error": "In our tests on over 100 crystals, our DFT code's and VASP's mean charges of an element differed by 0.01 e in the median, and by about 0.3 e at most, in perchlorates, where our DFT code's match a calculation with all the electrons."}, "notes": ["Sites are numbered by element in the order of the structure's list, and are given only where an element's atoms differ by 0.05 e or more.", "A Bader charge is not an oxidation state: in a salt it's usually smaller, and in an alloy it also counts how the atoms share the space.", "Our own script averages the atoms' charges, and gives any maximum of the density on a bond between two like atoms of a non-metal or metalloid to those atoms.", "Electrons between the atoms, as in an electride, count as an atom's unless the density has a maximum there.", "The values leave out spin–orbit coupling."], "structure": {"cell": {"a": 12.011, "b": 11.971, "c": 4.276}, "sites": [["La", "4e", 0.25, 0.25, 0], ["La", "4h", 0.1615, 0, 0.5], ["La", "4j", 0, 0.3633, 0.5], ["Si", "4g", 0.346, 0, 0], ["Sb", "4i", 0, 0.1529, 0]], "relaxed_in": "r²SCAN+rVV10", "starting_structure": "a calculated one, made by putting other elements into a structure from the Materials Project or the Crystallography Open Database and relaxing it with the learned potential PET-OMat"}, "values": {"mean_charges_e": {"La": 1.16, "Si": -1.83, "Sb": -1.63}, "charges_of_unlike_sites_e": {"La1": 0.86, "La2": 1.31, "La3": 1.3}, "mean_basin_volumes_Å3": {"La": 27.3, "Si": 33.1, "Sb": 38.7}}, "ground_state": {"method": "r²SCAN+rVV10", "program": "our DFT code", "energy_above_hull_meV_per_atom": 35, "magnetic_order": "none"}, "run_times": {"this_property": ["Our DFT code, r²SCAN+rVV10 single point with Bader charges (10 atoms, 288 k-points): 13 s on 16 vCPUs (AMD EPYC)."]}}